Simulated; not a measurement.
{"material": "amorphous Zr₀.₈Zn₀.₂O₁.₈ on GaN", "family": "amorphous insulators on GaN and silicon carbide", "design": {"channel": "GaN", "host": "Zr", "guest": "Zn", "share": 0.2, "nitrogen": 0}, "what": "one periodic stack of amorphous Zr₀.₈Zn₀.₂O₁.₈ and GaN(0001), with two interfaces", "formula": "Ga120Zn8Zr32H18N120O81", "method": "Quenched from the melt with the learned potential PET-MAD, and partly relaxed in r²SCAN with the channel's inner planes held. The barriers use this stack's line-up, HSE06 edges for the channel, and dielectric-dependent PBE0 edges for the vibrating glass. The channel is two mirrored halves, whose backs are capped with hydrogen and face each other across a gap.", "check_against_measurements": {"summary": "Barriers for holes were compared with 18 photoemission values from three groups, mostly of simple oxides on GaN. A change of insulator within one group's values was 0.63 eV off, against 1.03 eV for predicting no change, but among the metal oxides alone it was hardly better than predicting no change. Barriers for electrons failed the same check (1.6 eV off, no better than no change), and oxynitrides, the interface's own dipole and the other properties are unchecked.", "properties": {"barrier for holes": {"bar": "missed, with an error in a change of 0.63 eV, where 0.5 was allowed and predicting no change gives 1.03", "least_change_taken_as_resolved": "0.65 eV"}}, "failed": {"barrier for electrons": "an error in a change of 1.63 eV, against a bar of 0.50 and 1.60 for predicting no change"}}, "known_limit": "Against 12 measured cases on GaN and SiC, ten of this method's conduction edges were within about 0.8 eV, as often high as low. MgO's was about 3 eV too low, and that of an oxide of Al and Ti 1.5 eV too high. So a change in the barrier for electrons between insulators was no better than predicting none.", "caveats": ["By our own rule, a cell is partly crystallised if its cations' strongest Bragg peak is over half a perfect crystal's. Glassy ones have 0.15 to 0.4 of it, and some lie between.", "The hybrid's gaps of these glasses can miss those of real films by about 2 eV either way. Silica's is 9.9 eV against a measured 8.9 (Afanas'ev and Stesmans, 2000), and MgO's barriers on GaN are 2.3 eV for holes and 0.1 for electrons, against a measured 1.2 and 2.8 (Supardan and colleagues, 2019)."], "against_photoemission": "This very pair wasn't compared. In the check's ZrO₂ on GaN, the insulator's conduction edge over the channel's valence edge is 0.32 eV below one group's measured value, and the barrier for holes is 0.75 eV above one group's measured value. This design may miss by another amount.", "quench_ps": 14.1, "partly_crystallised": false, "strongest_bragg_peak_of_the_cations": 0.442, "barriers_ev": {"electrons": 1.688, "holes": 0.579}, "r2scan_gap_at_one_k_point_ev": 2.37, "largest_force_left_ev_angstrom": 0.035, "structure_from_learned_potential": {"lattice_angstrom": [[9.567, 5.524, 0.0], [-9.567, 5.524, 0.0], [0.0, 0.0, 46.179]], "sites_fractional": [["Ga", 0.0077, 0.5061, 0.6059], ["Ga", 0.1707, 0.836, 0.6094], ["Ga", 0.0048, 0.0025, 0.6088], ["Ga", 0.1684, 0.3351, 0.608], ["Ga", 0.339, 0.6714, 0.6055], ["Ga", 0.3418, 0.1718, 0.6101], ["Ga", 0.5016, 0.5023, 0.6059], ["Ga", 0.6719, 0.839, 0.6066], ["Ga", 0.5033, 0.0032, 0.6075], ["Ga", 0.6741, 0.3388, 0.6076], ["Ga", 0.8402, 0.6693, 0.6071], ["Ga", 0.8373, 0.1701, 0.6057], ["N", 0.1731, 0.6742, 0.5929], ["N", 0.3361, 0.0031, 0.5948], ["N", 0.1732, 0.1696, 0.5952], ["N", 0.3336, 0.5005, 0.593], ["N", 0.5064, 0.8391, 0.5929], ["N", 0.5057, 0.3371, 0.5939], ["N", 0.6721, 0.6704, 0.594], ["N", 0.8401, 0.0029, 0.5932], ["N", 0.6688, 0.1697, 0.5937], ["N", 0.8379, 0.5037, 0.593], ["N", 0.0055, 0.8367, 0.5945], ["N", 0.0045, 0.3369, 0.5933], ["Ga", 0.1675, 0.6684, 0.5511], ["Ga", 0.3333, 0.0004, 0.5521], ["Ga", 0.1679, 0.1669, 0.5523], ["Ga", 0.3328, 0.4996, 0.551], ["Ga", 0.501, 0.8344, 0.551], ["Ga", 0.5004, 0.3331, 0.5516], ["Ga", 0.6677, 0.6673, 0.5514], ["Ga", 0.8346, 0.0001, 0.5512], ["Ga", 0.6665, 0.167, 0.5513], ["Ga", 0.8334, 0.5003, 0.5511], ["Ga", 0.0012, 0.8341, 0.5518], ["Ga", 0.001, 0.3339, 0.5511], ["N", 0.0, 0.5, 0.5375], ["N", 0.1667, 0.8333, 0.5375], ["N", 0.0, 0.0, 0.5375], ["N", 0.1667, 0.3333, 0.5375], ["N", 0.3333, 0.6667, 0.5375], ["N", 0.3333, 0.1667, 0.5375], ["N", 0.5, 0.5, 0.5375], ["N", 0.6667, 0.8333, 0.5375], ["N", 0.5, 0.0, 0.5375], ["N", 0.6667, 0.3333, 0.5375], ["N", 0.8333, 0.6667, 0.5375], ["N", 0.8333, 0.1667, 0.5375], ["Ga", 0.0, 0.5, 0.4951], ["Ga", 0.1667, 0.8333, 0.4951], ["Ga", 0.0, 0.0, 0.4951], ["Ga", 0.1667, 0.3333, 0.4951], ["Ga", 0.3333, 0.6667, 0.4951], ["Ga", 0.3333, 0.1667, 0.4951], ["Ga", 0.5, 0.5, 0.4951], ["Ga", 0.6667, 0.8333, 0.4951], ["Ga", 0.5, 0.0, 0.4951], ["Ga", 0.6667, 0.3333, 0.4951], ["Ga", 0.8333, 0.6667, 0.4951], ["Ga", 0.8333, 0.1667, 0.4951], ["N", 0.1667, 0.6667, 0.4812], ["N", 0.3333, 1.0, 0.4812], ["N", 0.1667, 0.1667, 0.4812], ["N", 0.3333, 0.5, 0.4812], ["N", 0.5, 0.8333, 0.4812], ["N", 0.5, 0.3333, 0.4812], ["N", 0.6667, 0.6667, 0.4812], ["N", 0.8333, 1.0, 0.4812], ["N", 0.6667, 0.1667, 0.4812], ["N", 0.8333, 0.5, 0.4812], ["N", 0.0, 0.8333, 0.4812], ["N", 1.0, 0.3333, 0.4812], ["Ga", 0.1667, 0.6667, 0.4389], ["Ga", 0.3333, 1.0, 0.4389], ["Ga", 0.1667, 0.1667, 0.4389], ["Ga", 0.3333, 0.5, 0.4389], ["Ga", 0.5, 0.8333, 0.4389], ["Ga", 0.5, 0.3333, 0.4389], ["Ga", 0.6667, 0.6667, 0.4389], ["Ga", 0.8333, 1.0, 0.4389], ["Ga", 0.6667, 0.1667, 0.4389], ["Ga", 0.8333, 0.5, 0.4389], ["Ga", 0.0, 0.8333, 0.4389], ["Ga", 1.0, 0.3333, 0.4389], ["N", 0.0, 0.5, 0.425], ["N", 0.1667, 0.8333, 0.425], ["N", 0.0, 0.0, 0.425], ["N", 0.1667, 0.3333, 0.425], ["N", 0.3333, 0.6667, 0.425], ["N", 0.3333, 0.1667, 0.425], ["N", 0.5, 0.5, 0.425], ["N", 0.6667, 0.8333, 0.425], ["N", 0.5, 0.0, 0.425], ["N", 0.6667, 0.3333, 0.425], ["N", 0.8333, 0.6667, 0.425], ["N", 0.8333, 0.1667, 0.425], ["Ga", 0.0, 0.5, 0.3826], ["Ga", 0.1667, 0.8333, 0.3826], ["Ga", 0.0, 0.0, 0.3826], ["Ga", 0.1667, 0.3333, 0.3826], ["Ga", 0.3333, 0.6667, 0.3826], ["Ga", 0.3333, 0.1667, 0.3826], ["Ga", 0.5, 0.5, 0.3826], ["Ga", 0.6667, 0.8333, 0.3826], ["Ga", 0.5, 0.0, 0.3826], ["Ga", 0.6667, 0.3333, 0.3826], ["Ga", 0.8333, 0.6667, 0.3826], ["Ga", 0.8333, 0.1667, 0.3826], ["N", 0.1667, 0.6667, 0.3688], ["N", 0.3333, 1.0, 0.3688], ["N", 0.1667, 0.1667, 0.3688], ["N", 0.3333, 0.5, 0.3688], ["N", 0.5, 0.8333, 0.3688], ["N", 0.5, 0.3333, 0.3688], ["N", 0.6667, 0.6667, 0.3688], ["N", 0.8333, 1.0, 0.3688], ["N", 0.6667, 0.1667, 0.3688], ["N", 0.8333, 0.5, 0.3688], ["N", 0.0, 0.8333, 0.3688], ["N", 1.0, 0.3333, 0.3688], ["H", 0.3333, 1.0, 0.3467], ["H", 0.1667, 0.1667, 0.3467], ["H", 0.3333, 0.5, 0.3467], ["H", 0.5, 0.8333, 0.3467], ["H", 0.6667, 0.6667, 0.3467], ["H", 0.6667, 0.1667, 0.3467], ["H", 0.8333, 0.5, 0.3467], ["H", 0.0, 0.8333, 0.3467], ["H", 1.0, 0.3333, 0.3467], ["Ga", 0.9955, 0.4977, 0.9995], ["Ga", 0.1665, 0.8343, 0.9998], ["Ga", 0.9901, 0.9928, 0.9961], ["Ga", 0.1648, 0.3314, 0.0072], ["Ga", 0.3338, 0.6676, 0.0021], ["Ga", 0.3299, 0.164, 0.0015], ["Ga", 0.5036, 0.4966, 0.0002], ["Ga", 0.6602, 0.8257, 0.0017], ["Ga", 0.4983, 0.001, 0.9998], ["Ga", 0.6672, 0.3315, 0.9982], ["Ga", 0.8345, 0.6662, 0.9956], ["Ga", 0.8283, 0.1611, 0.0012], ["N", 0.1635, 0.6647, 0.0136], ["N", 0.3301, 0.9979, 0.0148], ["N", 0.1574, 0.1601, 0.0134], ["N", 0.3346, 0.4979, 0.0142], ["N", 0.4979, 0.8343, 0.0148], ["N", 0.4998, 0.3293, 0.0138], ["N", 0.6691, 0.6631, 0.0137], ["N", 0.8295, 0.995, 0.0139], ["N", 0.6654, 0.1667, 0.0142], ["N", 0.8318, 0.501, 0.0129], ["N", 0.9979, 0.8324, 0.012], ["N", 0.9971, 0.3315, 0.0139], ["Ga", 0.1658, 0.6667, 0.0561], ["Ga", 0.333, 0.999, 0.0565], ["Ga", 0.1648, 0.1633, 0.0566], ["Ga", 0.3355, 0.5012, 0.0572], ["Ga", 0.5004, 0.8346, 0.0567], ["Ga", 0.5009, 0.3329, 0.056], ["Ga", 0.6684, 0.6663, 0.0559], ["Ga", 0.8336, 0.9993, 0.056], ["Ga", 0.6659, 0.167, 0.0561], ["Ga", 0.8326, 0.5009, 0.0553], ["Ga", 0.9989, 0.8327, 0.0549], ["Ga", 0.9979, 0.3334, 0.057], ["N", 0.0, 0.5, 0.0701], ["N", 0.1667, 0.8333, 0.0701], ["N", 0.0, 0.0, 0.0701], ["N", 0.1667, 0.3333, 0.0701], ["N", 0.3333, 0.6667, 0.0701], ["N", 0.3333, 0.1667, 0.0701], ["N", 0.5, 0.5, 0.0701], ["N", 0.6667, 0.8333, 0.0701], ["N", 0.5, 0.0, 0.0701], ["N", 0.6667, 0.3333, 0.0701], ["N", 0.8333, 0.6667, 0.0701], ["N", 0.8333, 0.1667, 0.0701], ["Ga", 0.0, 0.5, 0.1125], ["Ga", 0.1667, 0.8333, 0.1125], ["Ga", 0.0, 0.0, 0.1125], ["Ga", 0.1667, 0.3333, 0.1125], ["Ga", 0.3333, 0.6667, 0.1125], ["Ga", 0.3333, 0.1667, 0.1125], ["Ga", 0.5, 0.5, 0.1125], ["Ga", 0.6667, 0.8333, 0.1125], ["Ga", 0.5, 0.0, 0.1125], ["Ga", 0.6667, 0.3333, 0.1125], ["Ga", 0.8333, 0.6667, 0.1125], ["Ga", 0.8333, 0.1667, 0.1125], ["N", 0.1667, 0.6667, 0.1263], ["N", 0.3333, 1.0, 0.1263], ["N", 0.1667, 0.1667, 0.1263], ["N", 0.3333, 0.5, 0.1263], ["N", 0.5, 0.8333, 0.1263], ["N", 0.5, 0.3333, 0.1263], ["N", 0.6667, 0.6667, 0.1263], ["N", 0.8333, 1.0, 0.1263], ["N", 0.6667, 0.1667, 0.1263], ["N", 0.8333, 0.5, 0.1263], ["N", 0.0, 0.8333, 0.1263], ["N", 1.0, 0.3333, 0.1263], ["Ga", 0.1667, 0.6667, 0.1687], ["Ga", 0.3333, 1.0, 0.1687], ["Ga", 0.1667, 0.1667, 0.1687], ["Ga", 0.3333, 0.5, 0.1687], ["Ga", 0.5, 0.8333, 0.1687], ["Ga", 0.5, 0.3333, 0.1687], ["Ga", 0.6667, 0.6667, 0.1687], ["Ga", 0.8333, 1.0, 0.1687], ["Ga", 0.6667, 0.1667, 0.1687], ["Ga", 0.8333, 0.5, 0.1687], ["Ga", 0.0, 0.8333, 0.1687], ["Ga", 1.0, 0.3333, 0.1687], ["N", 0.0, 0.5, 0.1826], ["N", 0.1667, 0.8333, 0.1826], ["N", 0.0, 0.0, 0.1826], ["N", 0.1667, 0.3333, 0.1826], ["N", 0.3333, 0.6667, 0.1826], ["N", 0.3333, 0.1667, 0.1826], ["N", 0.5, 0.5, 0.1826], ["N", 0.6667, 0.8333, 0.1826], ["N", 0.5, 0.0, 0.1826], ["N", 0.6667, 0.3333, 0.1826], ["N", 0.8333, 0.6667, 0.1826], ["N", 0.8333, 0.1667, 0.1826], ["Ga", 0.0, 0.5, 0.225], ["Ga", 0.1667, 0.8333, 0.225], ["Ga", 0.0, 0.0, 0.225], ["Ga", 0.1667, 0.3333, 0.225], ["Ga", 0.3333, 0.6667, 0.225], ["Ga", 0.3333, 0.1667, 0.225], ["Ga", 0.5, 0.5, 0.225], ["Ga", 0.6667, 0.8333, 0.225], ["Ga", 0.5, 0.0, 0.225], ["Ga", 0.6667, 0.3333, 0.225], ["Ga", 0.8333, 0.6667, 0.225], ["Ga", 0.8333, 0.1667, 0.225], ["N", 0.1667, 0.6667, 0.2388], ["N", 0.3333, 1.0, 0.2388], ["N", 0.1667, 0.1667, 0.2388], ["N", 0.3333, 0.5, 0.2388], ["N", 0.5, 0.8333, 0.2388], ["N", 0.5, 0.3333, 0.2388], ["N", 0.6667, 0.6667, 0.2388], ["N", 0.8333, 1.0, 0.2388], ["N", 0.6667, 0.1667, 0.2388], ["N", 0.8333, 0.5, 0.2388], ["N", 0.0, 0.8333, 0.2388], ["N", 1.0, 0.3333, 0.2388], ["H", 0.3333, 1.0, 0.2609], ["H", 0.1667, 0.1667, 0.2609], ["H", 0.3333, 0.5, 0.2609], ["H", 0.5, 0.8333, 0.2609], ["H", 0.6667, 0.6667, 0.2609], ["H", 0.6667, 0.1667, 0.2609], ["H", 0.8333, 0.5, 0.2609], ["H", 0.0, 0.8333, 0.2609], ["H", 1.0, 0.3333, 0.2609], ["Zr", 0.1594, 0.6525, 0.9389], ["Zr", 0.1972, 0.8276, 0.8742], ["O", 0.8814, 0.7336, 0.8799], ["O", 0.496, 0.5213, 0.6457], ["Zn", 0.6971, 0.5033, 0.9345], ["Zr", 0.9062, 0.9707, 0.7313], ["O", 0.1584, 0.9678, 0.9062], ["O", 0.8435, 0.9033, 0.9059], ["O", 0.3557, 0.8907, 0.9068], ["Zr", 0.505, 0.4473, 0.7251], ["O", 0.6158, 0.8546, 0.8563], ["Zr", 0.8106, 0.2903, 0.9304], ["O", 0.9065, 0.3426, 0.7963], ["O", 0.8014, 0.4468, 0.8378], ["O", 0.0139, 0.004, 0.6492], ["O", 0.6555, 0.1678, 0.6961], ["O", 0.6434, 0.4681, 0.6921], ["O", 0.3308, 0.658, 0.9625], ["Zr", 0.0063, 0.2323, 0.7805], ["O", 0.4286, 0.1991, 0.9086], ["Zn", 0.9276, 0.6383, 0.7414], ["O", 0.1556, 0.3484, 0.809], ["O", 0.4991, 0.9327, 0.8067], ["O", 0.3709, 0.844, 0.8534], ["O", 0.0473, 0.0755, 0.7679], ["O", 0.4516, 0.2338, 0.7187], ["O", 0.4727, 0.3467, 0.853], ["O", 0.8249, 0.8215, 0.6959], ["O", 0.7363, 0.3849, 0.902], ["Zr", 0.0648, 0.4988, 0.8234], ["O", 0.8456, 0.6734, 0.6485], ["O", 0.6281, 0.1769, 0.7569], ["O", 0.0138, 0.5314, 0.6446], ["O", 0.8305, 0.4321, 0.7466], ["Zn", 0.1176, 0.4879, 0.7215], ["O", 0.0657, 0.425, 0.8591], ["O", 0.3059, 0.0196, 0.7796], ["O", 0.6927, 0.3463, 0.9587], ["O", 0.2038, 0.2686, 0.8692], ["Zr", 0.028, 0.8679, 0.6789], ["O", 0.2602, 0.593, 0.7495], ["O", 0.5559, 0.6369, 0.7474], ["Zr", 0.0748, 0.9083, 0.7799], ["O", 0.4502, 0.8803, 0.7509], ["O", 0.5147, 0.4969, 0.9606], ["Zr", 0.3448, 0.0283, 0.9364], ["O", 0.6063, 0.587, 0.9084], ["O", 0.4573, 0.5478, 0.8056], ["O", 0.8577, 0.0909, 0.7005], ["O", 0.5668, 0.2376, 0.8127], ["Zr", 0.7238, 0.3762, 0.7867], ["Zr", 0.8797, 0.6671, 0.8374], ["Zn", 0.4043, 0.3195, 0.9366], ["O", 0.5814, 0.4314, 0.7655], ["O", 0.8496, 0.6717, 0.9546], ["Zn", 0.0011, 0.1669, 0.6649], ["O", 0.9461, 0.9638, 0.9567], ["O", 0.3257, 0.9468, 0.7054], ["O", 0.3881, 0.1912, 0.6489], ["O", 0.2608, 0.0093, 0.8509], ["Zr", 0.6469, 0.6365, 0.7866], ["O", 0.7018, 0.0899, 0.9112], ["O", 0.4855, 0.0205, 0.9611], ["Zr", 0.1686, 0.4052, 0.8933], ["O", 0.9394, 0.3979, 0.6987], ["O", 0.8792, 0.8023, 0.7553], ["Zr", 0.5374, 0.9422, 0.8841], ["O", 0.2585, 0.6487, 0.8091], ["O", 0.0786, 0.9997, 0.7115], ["O", 0.073, 0.6774, 0.8438], ["O", 0.0626, 0.7011, 0.9084], ["O", 0.5053, 0.9945, 0.6484], ["O", 0.565, 0.1169, 0.8609], ["Zr", 0.3367, 0.4011, 0.8361], ["Zr", 0.4249, 0.0431, 0.8237], ["O", 0.3134, 0.4149, 0.9232], ["Zr", 0.455, 0.6205, 0.9332], ["Zn", 0.2763, 0.1505, 0.8802], ["Zr", 0.7599, 0.9655, 0.9374], ["O", 0.0233, 0.3127, 0.7429], ["O", 0.5189, 0.6283, 0.6956], ["Zr", 0.8105, 0.247, 0.7295], ["O", 0.0939, 0.747, 0.7647], ["O", 0.5225, 0.8668, 0.6957], ["Zr", 0.4246, 0.0573, 0.7421], ["O", 0.1777, 0.8461, 0.6506], ["O", 0.8196, 0.149, 0.9615], ["Zr", 0.6775, 0.6799, 0.6687], ["O", 0.6999, 0.3529, 0.6479], ["O", 0.9996, 0.4918, 0.9595], ["O", 0.1762, 0.8363, 0.959], ["O", 0.6777, 0.8434, 0.6473], ["Zr", 0.5353, 0.248, 0.6773], ["O", 0.6328, 0.8084, 0.7944], ["O", 0.3167, 0.3984, 0.7077], ["Zr", 0.4373, 0.7105, 0.7284], ["Zr", 0.6337, 0.3232, 0.8632], ["Zr", 0.337, 0.8288, 0.6731], ["Zr", 0.4635, 0.7354, 0.8247], ["Zr", 0.9691, 0.8268, 0.923], ["O", 0.5738, 0.8082, 0.9103], ["Zr", 0.6838, 0.0166, 0.6727], ["O", 0.993, 0.8562, 0.8172], ["O", 0.8093, 0.0771, 0.7575], ["O", 0.9758, 0.6789, 0.6994], ["Zr", 0.8784, 0.5038, 0.6729], ["O", 0.2663, 0.6081, 0.9095], ["O", 0.1651, 0.3361, 0.649], ["Zn", 0.2552, 0.7343, 0.7729], ["O", 0.3453, 0.6766, 0.645], ["O", 0.8349, 0.1539, 0.645], ["O", 0.3736, 0.5659, 0.8576], ["O", 0.6929, 0.6639, 0.8383], ["Zn", 0.6297, 0.9692, 0.7759], ["O", 0.2714, 0.6329, 0.6954], ["O", 0.9941, 0.3295, 0.9154], ["O", 0.6324, 0.8026, 0.9623], ["Zr", 0.3273, 0.5032, 0.6705], ["O", 0.3065, 0.1578, 0.9625], ["O", 0.8063, 0.5883, 0.7943], ["Zr", 0.6933, 0.741, 0.8793]]}, "structure_after_r2scan": {"lattice_angstrom": [[9.567, 5.524, 0.0], [-9.567, 5.524, 0.0], [0.0, 0.0, 46.179]], "sites_fractional": [["Ga", 0.0021, 0.503, 0.6064], ["Ga", 0.1693, 0.8339, 0.609], ["Ga", 0.0022, 0.0007, 0.608], ["Ga", 0.1664, 0.3338, 0.6076], ["Ga", 0.3365, 0.6687, 0.6051], ["Ga", 0.3362, 0.1682, 0.609], ["Ga", 0.5, 0.5004, 0.6062], ["Ga", 0.6701, 0.8367, 0.6067], ["Ga", 0.5022, 0.0021, 0.6076], ["Ga", 0.6686, 0.3348, 0.6097], ["Ga", 0.8377, 0.6674, 0.6071], ["Ga", 0.8346, 0.1677, 0.6059], ["N", 0.1692, 0.6702, 0.5931], ["N", 0.3347, 0.0005, 0.5944], ["N", 0.1697, 0.1681, 0.5945], ["N", 0.3326, 0.4989, 0.593], ["N", 0.5044, 0.8377, 0.5931], ["N", 0.5028, 0.3345, 0.5942], ["N", 0.6698, 0.6684, 0.5938], ["N", 0.8374, 0.001, 0.5929], ["N", 0.667, 0.169, 0.594], ["N", 0.8317, 0.4993, 0.5935], ["N", 0.004, 0.8346, 0.5943], ["N", 0.0019, 0.3353, 0.5934], ["Ga", 0.1667, 0.6677, 0.5512], ["Ga", 0.3333, 0.9999, 0.552], ["Ga", 0.1674, 0.1669, 0.5519], ["Ga", 0.3328, 0.4993, 0.551], ["Ga", 0.501, 0.8347, 0.5511], ["Ga", 0.5007, 0.333, 0.5519], ["Ga", 0.6674, 0.667, 0.5514], ["Ga", 0.8342, 1.0, 0.5511], ["Ga", 0.6663, 0.1673, 0.5516], ["Ga", 0.8322, 0.4993, 0.5515], ["Ga", 0.0009, 0.8337, 0.5518], ["Ga", 0.0007, 0.3338, 0.5513], ["N", 0.0, 0.5, 0.5375], ["N", 0.1667, 0.8333, 0.5375], ["N", 0.0, 0.0, 0.5375], ["N", 0.1667, 0.3333, 0.5375], ["N", 0.3333, 0.6667, 0.5375], ["N", 0.3333, 0.1667, 0.5375], ["N", 0.5, 0.5, 0.5375], ["N", 0.6667, 0.8333, 0.5375], ["N", 0.5, 0.0, 0.5375], ["N", 0.6667, 0.3333, 0.5375], ["N", 0.8333, 0.6667, 0.5375], ["N", 0.8333, 0.1667, 0.5375], ["Ga", 0.0, 0.5, 0.4951], ["Ga", 0.1667, 0.8333, 0.4951], ["Ga", 0.0, 0.0, 0.4951], ["Ga", 0.1667, 0.3333, 0.4951], ["Ga", 0.3333, 0.6667, 0.4951], ["Ga", 0.3333, 0.1667, 0.4951], ["Ga", 0.5, 0.5, 0.4951], ["Ga", 0.6667, 0.8333, 0.4951], ["Ga", 0.5, 0.0, 0.4951], ["Ga", 0.6667, 0.3333, 0.4951], ["Ga", 0.8333, 0.6667, 0.4951], ["Ga", 0.8333, 0.1667, 0.4951], ["N", 0.1667, 0.6667, 0.4812], ["N", 0.3333, 1.0, 0.4812], ["N", 0.1667, 0.1667, 0.4812], ["N", 0.3333, 0.5, 0.4812], ["N", 0.5, 0.8333, 0.4812], ["N", 0.5, 0.3333, 0.4812], ["N", 0.6667, 0.6667, 0.4812], ["N", 0.8333, 1.0, 0.4812], ["N", 0.6667, 0.1667, 0.4812], ["N", 0.8333, 0.5, 0.4812], ["N", 0.0, 0.8333, 0.4812], ["N", 1.0, 0.3333, 0.4812], ["Ga", 0.1667, 0.6667, 0.4389], ["Ga", 0.3333, 1.0, 0.4389], ["Ga", 0.1667, 0.1667, 0.4389], ["Ga", 0.3333, 0.5, 0.4389], ["Ga", 0.5, 0.8333, 0.4389], ["Ga", 0.5, 0.3333, 0.4389], ["Ga", 0.6667, 0.6667, 0.4389], ["Ga", 0.8333, 1.0, 0.4389], ["Ga", 0.6667, 0.1667, 0.4389], ["Ga", 0.8333, 0.5, 0.4389], ["Ga", 0.0, 0.8333, 0.4389], ["Ga", 1.0, 0.3333, 0.4389], ["N", 0.0, 0.5, 0.425], ["N", 0.1667, 0.8333, 0.425], ["N", 0.0, 0.0, 0.425], ["N", 0.1667, 0.3333, 0.425], ["N", 0.3333, 0.6667, 0.425], ["N", 0.3333, 0.1667, 0.425], ["N", 0.5, 0.5, 0.425], ["N", 0.6667, 0.8333, 0.425], ["N", 0.5, 0.0, 0.425], ["N", 0.6667, 0.3333, 0.425], ["N", 0.8333, 0.6667, 0.425], ["N", 0.8333, 0.1667, 0.425], ["Ga", 0.0, 0.5, 0.3826], ["Ga", 0.1667, 0.8333, 0.3826], ["Ga", 0.0, 0.0, 0.3826], ["Ga", 0.1667, 0.3333, 0.3826], ["Ga", 0.3333, 0.6667, 0.3826], ["Ga", 0.3333, 0.1667, 0.3826], ["Ga", 0.5, 0.5, 0.3826], ["Ga", 0.6667, 0.8333, 0.3826], ["Ga", 0.5, 0.0, 0.3826], ["Ga", 0.6667, 0.3333, 0.3826], ["Ga", 0.8333, 0.6667, 0.3826], ["Ga", 0.8333, 0.1667, 0.3826], ["N", 0.1667, 0.6667, 0.3688], ["N", 0.3333, 1.0, 0.3688], ["N", 0.1667, 0.1667, 0.3688], ["N", 0.3333, 0.5, 0.3688], ["N", 0.5, 0.8333, 0.3688], ["N", 0.5, 0.3333, 0.3688], ["N", 0.6667, 0.6667, 0.3688], ["N", 0.8333, 1.0, 0.3688], ["N", 0.6667, 0.1667, 0.3688], ["N", 0.8333, 0.5, 0.3688], ["N", 0.0, 0.8333, 0.3688], ["N", 1.0, 0.3333, 0.3688], ["H", 0.3333, 1.0, 0.3467], ["H", 0.1667, 0.1667, 0.3467], ["H", 0.3333, 0.5, 0.3467], ["H", 0.5, 0.8333, 0.3467], ["H", 0.6667, 0.6667, 0.3467], ["H", 0.6667, 0.1667, 0.3467], ["H", 0.8333, 0.5, 0.3467], ["H", 0.0, 0.8333, 0.3467], ["H", 1.0, 0.3333, 0.3467], ["Ga", 0.9943, 0.4993, 0.0012], ["Ga", 0.1663, 0.8335, 0.9986], ["Ga", 0.9918, 0.9939, 0.9965], ["Ga", 0.1656, 0.3328, 0.0071], ["Ga", 0.3316, 0.6673, 0.0018], ["Ga", 0.3299, 0.1645, 0.0017], ["Ga", 0.504, 0.4976, 0.0002], ["Ga", 0.6605, 0.8271, 0.0017], ["Ga", 0.4989, 0.0011, 1.0], ["Ga", 0.6682, 0.3324, 0.9979], ["Ga", 0.8348, 0.6671, 0.9957], ["Ga", 0.8315, 0.1644, 0.0006], ["N", 0.1634, 0.6659, 0.0141], ["N", 0.3301, 0.9977, 0.0145], ["N", 0.1582, 0.1615, 0.0136], ["N", 0.3354, 0.499, 0.0143], ["N", 0.497, 0.8336, 0.0148], ["N", 0.5005, 0.33, 0.0137], ["N", 0.6696, 0.6646, 0.0137], ["N", 0.8301, 0.9969, 0.0137], ["N", 0.6673, 0.1677, 0.0138], ["N", 0.8295, 0.5016, 0.0136], ["N", 0.9987, 0.8326, 0.0121], ["N", 0.9983, 0.3328, 0.0145], ["Ga", 0.166, 0.6675, 0.0561], ["Ga", 0.3327, 0.9987, 0.0562], ["Ga", 0.1648, 0.1635, 0.0566], ["Ga", 0.3356, 0.5014, 0.057], ["Ga", 0.5001, 0.8345, 0.0565], ["Ga", 0.5012, 0.333, 0.0559], ["Ga", 0.6686, 0.6665, 0.0558], ["Ga", 0.8335, 0.9996, 0.0558], ["Ga", 0.6663, 0.1672, 0.0558], ["Ga", 0.8317, 0.5009, 0.0555], ["Ga", 0.9992, 0.8326, 0.0548], ["Ga", 0.9981, 0.3333, 0.0571], ["N", 0.0, 0.5, 0.0701], ["N", 0.1667, 0.8333, 0.0701], ["N", 0.0, 0.0, 0.0701], ["N", 0.1667, 0.3333, 0.0701], ["N", 0.3333, 0.6667, 0.0701], ["N", 0.3333, 0.1667, 0.0701], ["N", 0.5, 0.5, 0.0701], ["N", 0.6667, 0.8333, 0.0701], ["N", 0.5, 0.0, 0.0701], ["N", 0.6667, 0.3333, 0.0701], ["N", 0.8333, 0.6667, 0.0701], ["N", 0.8333, 0.1667, 0.0701], ["Ga", 0.0, 0.5, 0.1125], ["Ga", 0.1667, 0.8333, 0.1125], ["Ga", 0.0, 0.0, 0.1125], ["Ga", 0.1667, 0.3333, 0.1125], ["Ga", 0.3333, 0.6667, 0.1125], ["Ga", 0.3333, 0.1667, 0.1125], ["Ga", 0.5, 0.5, 0.1125], ["Ga", 0.6667, 0.8333, 0.1125], ["Ga", 0.5, 0.0, 0.1125], ["Ga", 0.6667, 0.3333, 0.1125], ["Ga", 0.8333, 0.6667, 0.1125], ["Ga", 0.8333, 0.1667, 0.1125], ["N", 0.1667, 0.6667, 0.1263], ["N", 0.3333, 1.0, 0.1263], ["N", 0.1667, 0.1667, 0.1263], ["N", 0.3333, 0.5, 0.1263], ["N", 0.5, 0.8333, 0.1263], ["N", 0.5, 0.3333, 0.1263], ["N", 0.6667, 0.6667, 0.1263], ["N", 0.8333, 1.0, 0.1263], ["N", 0.6667, 0.1667, 0.1263], ["N", 0.8333, 0.5, 0.1263], ["N", 0.0, 0.8333, 0.1263], ["N", 1.0, 0.3333, 0.1263], ["Ga", 0.1667, 0.6667, 0.1687], ["Ga", 0.3333, 1.0, 0.1687], ["Ga", 0.1667, 0.1667, 0.1687], ["Ga", 0.3333, 0.5, 0.1687], ["Ga", 0.5, 0.8333, 0.1687], ["Ga", 0.5, 0.3333, 0.1687], ["Ga", 0.6667, 0.6667, 0.1687], ["Ga", 0.8333, 1.0, 0.1687], ["Ga", 0.6667, 0.1667, 0.1687], ["Ga", 0.8333, 0.5, 0.1687], ["Ga", 0.0, 0.8333, 0.1687], ["Ga", 1.0, 0.3333, 0.1687], ["N", 0.0, 0.5, 0.1826], ["N", 0.1667, 0.8333, 0.1826], ["N", 0.0, 0.0, 0.1826], ["N", 0.1667, 0.3333, 0.1826], ["N", 0.3333, 0.6667, 0.1826], ["N", 0.3333, 0.1667, 0.1826], ["N", 0.5, 0.5, 0.1826], ["N", 0.6667, 0.8333, 0.1826], ["N", 0.5, 0.0, 0.1826], ["N", 0.6667, 0.3333, 0.1826], ["N", 0.8333, 0.6667, 0.1826], ["N", 0.8333, 0.1667, 0.1826], ["Ga", 0.0, 0.5, 0.225], ["Ga", 0.1667, 0.8333, 0.225], ["Ga", 0.0, 0.0, 0.225], ["Ga", 0.1667, 0.3333, 0.225], ["Ga", 0.3333, 0.6667, 0.225], ["Ga", 0.3333, 0.1667, 0.225], ["Ga", 0.5, 0.5, 0.225], ["Ga", 0.6667, 0.8333, 0.225], ["Ga", 0.5, 0.0, 0.225], ["Ga", 0.6667, 0.3333, 0.225], ["Ga", 0.8333, 0.6667, 0.225], ["Ga", 0.8333, 0.1667, 0.225], ["N", 0.1667, 0.6667, 0.2388], ["N", 0.3333, 1.0, 0.2388], ["N", 0.1667, 0.1667, 0.2388], ["N", 0.3333, 0.5, 0.2388], ["N", 0.5, 0.8333, 0.2388], ["N", 0.5, 0.3333, 0.2388], ["N", 0.6667, 0.6667, 0.2388], ["N", 0.8333, 1.0, 0.2388], ["N", 0.6667, 0.1667, 0.2388], ["N", 0.8333, 0.5, 0.2388], ["N", 0.0, 0.8333, 0.2388], ["N", 1.0, 0.3333, 0.2388], ["H", 0.3333, 1.0, 0.2609], ["H", 0.1667, 0.1667, 0.2609], ["H", 0.3333, 0.5, 0.2609], ["H", 0.5, 0.8333, 0.2609], ["H", 0.6667, 0.6667, 0.2609], ["H", 0.6667, 0.1667, 0.2609], ["H", 0.8333, 0.5, 0.2609], ["H", 0.0, 0.8333, 0.2609], ["H", 1.0, 0.3333, 0.2609], ["Zr", 0.1458, 0.6224, 0.9364], ["Zr", 0.2091, 0.8362, 0.8749], ["O", 0.8876, 0.7374, 0.8807], ["O", 0.4952, 0.519, 0.6459], ["Zn", 0.6905, 0.503, 0.9351], ["Zr", 0.916, 0.9705, 0.7302], ["O", 0.1643, 0.9701, 0.906], ["O", 0.8536, 0.9085, 0.9067], ["O", 0.3746, 0.9122, 0.9055], ["Zr", 0.5166, 0.4478, 0.7234], ["O", 0.6106, 0.8443, 0.8562], ["Zr", 0.8274, 0.3101, 0.931], ["O", 0.9192, 0.3419, 0.7967], ["O", 0.8235, 0.4564, 0.8386], ["O", 0.011, 0.002, 0.6481], ["O", 0.6612, 0.1509, 0.6981], ["O", 0.6787, 0.5105, 0.6952], ["O", 0.3196, 0.6491, 0.9625], ["Zr", 0.0154, 0.2304, 0.7802], ["O", 0.4313, 0.2016, 0.9105], ["Zn", 0.9267, 0.6446, 0.7398], ["O", 0.1752, 0.2999, 0.8067], ["O", 0.4829, 0.9156, 0.8041], ["O", 0.3773, 0.8454, 0.8533], ["O", 0.0548, 0.0726, 0.7651], ["O", 0.4754, 0.2395, 0.7161], ["O", 0.4822, 0.3401, 0.8519], ["O", 0.8228, 0.8271, 0.6951], ["O", 0.7416, 0.3857, 0.9015], ["Zr", 0.0361, 0.4891, 0.8284], ["O", 0.8437, 0.6736, 0.648], ["O", 0.6406, 0.1859, 0.7574], ["O", 0.9907, 0.5192, 0.6448], ["O", 0.8443, 0.4383, 0.7468], ["Zn", 0.1144, 0.4918, 0.7219], ["O", 0.0502, 0.3842, 0.8579], ["O", 0.3197, 0.0278, 0.7786], ["O", 0.693, 0.3462, 0.9582], ["O", 0.2185, 0.2737, 0.8713], ["Zr", 0.0244, 0.8614, 0.6765], ["O", 0.2655, 0.5994, 0.7498], ["O", 0.5553, 0.6328, 0.7479], ["Zr", 0.0892, 0.916, 0.7787], ["O", 0.4791, 0.8976, 0.7467], ["O", 0.5149, 0.4992, 0.9607], ["Zr", 0.3465, 0.0265, 0.9374], ["O", 0.6067, 0.5906, 0.9088], ["O", 0.4588, 0.5459, 0.8077], ["O", 0.8711, 0.0948, 0.7001], ["O", 0.5862, 0.2379, 0.8128], ["Zr", 0.7291, 0.3801, 0.7847], ["Zr", 0.888, 0.6789, 0.8374], ["Zn", 0.3947, 0.3191, 0.9366], ["O", 0.5859, 0.4288, 0.7651], ["O", 0.8478, 0.6723, 0.9548], ["Zn", 0.0042, 0.1674, 0.6645], ["O", 0.9515, 0.9671, 0.9573], ["O", 0.3615, 0.9787, 0.7], ["O", 0.3646, 0.1727, 0.6481], ["O", 0.2731, 0.0153, 0.8501], ["Zr", 0.6428, 0.6316, 0.7874], ["O", 0.7257, 0.103, 0.9103], ["O", 0.4887, 0.017, 0.9612], ["Zr", 0.1965, 0.4306, 0.89], ["O", 0.9368, 0.3948, 0.6985], ["O", 0.8894, 0.8022, 0.7541], ["Zr", 0.5505, 0.95, 0.8841], ["O", 0.2373, 0.6213, 0.8121], ["O", 0.0836, 0.9912, 0.7092], ["O", 0.0755, 0.6807, 0.8472], ["O", 0.0725, 0.7065, 0.9085], ["O", 0.5061, 0.0005, 0.649], ["O", 0.5769, 0.1188, 0.8601], ["Zr", 0.3365, 0.3839, 0.8352], ["Zr", 0.4334, 0.044, 0.8229], ["O", 0.3112, 0.4239, 0.9245], ["Zr", 0.4612, 0.632, 0.9341], ["Zn", 0.2868, 0.1515, 0.8809], ["Zr", 0.77, 0.973, 0.9375], ["O", 0.0328, 0.3155, 0.7427], ["O", 0.5148, 0.6235, 0.6962], ["Zr", 0.8185, 0.2451, 0.7292], ["O", 0.1025, 0.754, 0.7621], ["O", 0.5185, 0.8538, 0.6929], ["Zr", 0.4446, 0.0636, 0.7417], ["O", 0.1782, 0.8404, 0.6501], ["O", 0.8375, 0.1629, 0.9607], ["Zr", 0.6768, 0.6744, 0.6699], ["O", 0.6733, 0.3319, 0.6505], ["O", 0.9838, 0.4861, 0.9619], ["O", 0.1719, 0.8311, 0.9581], ["O", 0.6764, 0.8398, 0.6468], ["Zr", 0.4971, 0.1742, 0.6754], ["O", 0.6293, 0.8027, 0.7957], ["O", 0.3232, 0.3848, 0.7056], ["Zr", 0.443, 0.7127, 0.7288], ["Zr", 0.6467, 0.3247, 0.8619], ["Zr", 0.3347, 0.8153, 0.6724], ["Zr", 0.4538, 0.7282, 0.8255], ["Zr", 0.9775, 0.8279, 0.9239], ["O", 0.5876, 0.8193, 0.9108], ["Zr", 0.6934, 0.0084, 0.6736], ["O", 0.0071, 0.8607, 0.8163], ["O", 0.8161, 0.0753, 0.7576], ["O", 0.9803, 0.6789, 0.6981], ["Zr", 0.8599, 0.4933, 0.6745], ["O", 0.2934, 0.632, 0.9078], ["O", 0.1645, 0.3355, 0.6484], ["Zn", 0.2227, 0.6988, 0.777], ["O", 0.343, 0.6735, 0.6444], ["O", 0.8315, 0.1486, 0.645], ["O", 0.3528, 0.5486, 0.8574], ["O", 0.6984, 0.6639, 0.8399], ["Zn", 0.6361, 0.9633, 0.7763], ["O", 0.2689, 0.6271, 0.6959], ["O", 0.0316, 0.4144, 0.9156], ["O", 0.6339, 0.8092, 0.9624], ["Zr", 0.3275, 0.4954, 0.6711], ["O", 0.3061, 0.1567, 0.9628], ["O", 0.8063, 0.5901, 0.7953], ["Zr", 0.7014, 0.7455, 0.8803]]}, "definitions": "The barrier for holes is the channel's valence edge less the insulator's, and that for electrons is the insulator's conduction edge less the channel's. By our own rule, the glass's valence edge passes over one filled level for every 20 anions, which in oxides usually puts it 0.2 to 0.7 eV under the highest, and with nitrogen can put it further. Its conduction edge passes over up to as many empty levels that are spread over fewer than ten atoms.", "run_times": ["r²SCAN and HSE06 on the channel's crystal (4 atoms): 11 s on 16 vCPUs (Intel Xeon).", "melt, quench and vibrations of the glass with PET-MAD, 6 runs (98 atoms): 1,277 to 1,939 s each on 4 vCPUs (AMD EPYC).", "r²SCAN relaxation of the glass in the DFT code, 6 runs (98 atoms): 162 to 649 s each on 16 vCPUs (Intel Xeon).", "levels of the glass in the DFT code, once with HSE06 and twice with dielectric-dependent PBE0, 6 runs (98 atoms): 333 to 477 s each on 16 vCPUs (Intel Xeon).", "melt and quench of the insulator on the channel with PET-MAD, 10 runs (289 atoms): 684 to 1,888 s each on 16 vCPUs (AMD EPYC, Intel Xeon).", "r²SCAN relaxation of the stack in the DFT code, 10 runs (379 atoms): 549 to 1,108 s each on 16 vCPUs (Intel Xeon)."]}